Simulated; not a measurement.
{"material": "amorphous SiO₂/largely crystalline HfO₂ with an oxide layer of V", "family": "dipole layers between amorphous silica and largely crystalline hafnia", "design": {"dopant": "V", "codopant": null, "share": 50}, "added_cations_1e14_per_cm2": {"V": 7.26}, "method": "Learned potentials made this structure. NEP89 quenched the two films, and PET-MAD relaxed them, and then, with every mass set to 25 u, melted the middle of the stack at 5000 K, held it at 3200 K for 4.5 ps, cooled it to 1400 K in 9 ps and then to 100 K, and relaxed it. r²SCAN at 500 eV (PAW, Γ point, dipole correction) then relaxed it for up to 12 steps, towards 0.12 eV/Å. Atoms tagged 0 stayed where the potentials put them, and those tagged 2 moved as one body. The undoped stacks' and crystalline oxides' values were calculated beforehand in the DFT code, with the same PAW files. A threshold shift is the vacuum step of a blank, which is the same stack with a layer of HfO₂, less this stack's.", "check_against_measurements": "This method missed its check: for six elements, differences between mean shifts were 0.32 V off, where 0.25 was allowed and predicting no change gives 0.44. That supports a large change's direction, and not its size. The other quantities are unchecked. No measured shift was compared for V.", "limits": "There is no silicon channel, gate metal or fixed charge, and the layer was put at the interface by hand. The potentials have no explicit long-range electrostatics. PET-MAD's energies favour large dipoles more than r²SCAN's do, so it probably exaggerates differences between layers. The slab's free faces can set its gap. The melt's height is fixed by an assumed volume for each oxide, which the added thickness mostly repeats.", "note": "This is one small glass. Its step scatters from glass to glass by 0.6 to 1.2 V, depending on the layer, so only the mean of many is a prediction. A state's shares are as the DFT code divides it among the atoms, and another division would give other shares.", "zero_of_the_shifts": "The blank only adds HfO₂ to HfO₂, which should shift nothing, yet its vacuum step lies 0.26 ± 0.05 V from that of the stack with no layer, for an unknown cause. So the zero of these shifts is unsure by about that much, and those from the blank were mostly more negative than the measured ones.", "threshold_shift_of_all_cells_V": {"mean": -0.254, "standard_error": 0.067, "cells": 125, "mean_from_the_stack_with_no_layer": 0.003}, "r2SCAN": {"vacuum_step_hafnia_less_silica_eV": -0.448, "slab_gap_eV": 1.238, "highest_filled_state_shares": {"O": 0.95, "Si": 0.0, "Hf": 0.05, "V": 0.0}, "lowest_empty_state_shares": {"O": 0.24, "Si": 0.0, "Hf": 0.01, "V": 0.74}, "threshold_shift_V": -0.286, "largest_force_left_eV_per_angstrom": 0.107, "dopants": {"V": {"effective_coordination_number": 3.72, "oxygen_bond_angstrom": 1.71, "share_of_its_oxygens_on_Si": 0.12, "share_of_its_oxygens_on_Hf": 0.58}}, "Si_O_Si_bridges": 46, "oxygens_on_one_Si": 4, "O_O_bonds": 0}, "structure_from_the_learned_potentials": {"cell_angstrom": [10.5, 10.5, 30.0], "elements": "O O Si O O O O O O O Si O O O Si Si O O Si Si O O Si Si O O Si O Si Si O Si Si Si Si Si O Si Si O Si O Si O O O O O Si O O O O O O Si O O O O O O O Si O O Si O O O O O O Hf Hf Hf O O O Hf O O O O O Hf O O O Hf Hf Hf O O O Hf O O O O O Hf O O O O O O O Hf O O O O Hf O Hf O O Hf Hf O O O Hf O O O O O Hf O Hf Hf Hf Hf O Hf O O O Hf O Hf V O O O V O V V O O O V V O O V O O V O O O O O O O O O", "tags": "1010001011010010111101101000001110001111111110101111000010000010000101112211222121112211111212222121121221212212111112122111222222211112111222211111111111111111111111111111", "positions_angstrom": [[8.315, 8.584, 10.08], [10.096, 2.97, 6.126], [0.738, 9.938, 11.432], [10.276, 7.886, 8.249], [8.275, 9.634, 7.606], [0.673, 5.413, 7.368], [6.852, 2.915, 10.343], [6.567, 9.819, 5.461], [1.073, 6.444, 9.798], [1.238, 0.678, 12.382], [7.968, 6.648, 6.475], [5.523, 6.69, 13.261], [10.433, 0.871, 7.67], [6.603, 4.826, 8.467], [5.531, 8.304, 13.064], [10.237, 1.318, 6.116], [4.796, 4.039, 13.1], [0.996, 1.746, 14.866], [7.85, 1.988, 11.219], [1.872, 5.308, 10.596], [8.426, 7.992, 5.619], [3.868, 2.388, 11.18], [5.885, 5.217, 12.744], [3.906, 7.888, 8.025], [2.889, 6.312, 11.426], [9.047, 0.356, 5.491], [1.273, 0.52, 8.501], [5.052, 3.951, 6.645], [8.095, 9.594, 5.993], [8.754, 8.41, 8.558], [6.036, 5.27, 11.124], [3.168, 7.939, 11.118], [3.186, 2.724, 9.749], [2.573, 0.771, 5.962], [4.541, 2.48, 7.096], [5.128, 10.182, 6.126], [1.79, 8.711, 11.513], [1.832, 1.71, 13.502], [8.137, 9.464, 11.415], [6.958, 8.829, 12.372], [6.964, 4.523, 10.019], [4.307, 8.576, 12.061], [3.715, 2.894, 12.713], [2.827, 4.309, 9.757], [2.105, 3.267, 12.899], [2.347, 10.496, 7.397], [7.609, 2.218, 12.823], [4.578, 6.407, 7.876], [9.728, 3.878, 10.166], [0.57, 4.362, 10.94], [8.501, 4.931, 10.405], [9.364, 2.443, 10.852], [7.896, 7.128, 8.044], [5.435, 1.147, 6.808], [3.135, 2.264, 6.3], [9.962, 4.317, 7.088], [7.614, 0.428, 10.952], [4.354, 2.448, 8.703], [2.32, 7.533, 7.786], [6.473, 6.124, 6.118], [8.878, 5.3, 6.365], [1.109, 0.936, 5.281], [3.817, 8.264, 9.625], [0.96, 6.769, 8.261], [9.624, 3.639, 8.535], [4.681, 8.892, 7.011], [5.628, 5.337, 7.268], [1.914, 1.849, 9.251], [3.78, 10.468, 5.202], [9.698, 9.596, 11.949], [3.506, 1.542, 13.658], [0.74, 10.204, 9.805], [5.857, 5.606, 22.787], [7.112, 2.104, 24.369], [2.942, 0.382, 18.845], [0.499, 1.946, 20.618], [8.58, 5.608, 22.974], [5.858, 2.104, 22.787], [5.82, 0.355, 24.744], [0.6, 9.24, 17.056], [5.818, 7.361, 24.743], [7.622, 3.148, 20.568], [3.815, 5.697, 18.318], [4.632, 7.482, 20.973], [0.565, 3.856, 24.735], [9.696, 7.356, 23.262], [4.341, 9.375, 19.268], [2.336, 9.149, 15.712], [0.21, 4.047, 16.936], [8.036, 9.8, 18.526], [3.444, 7.541, 19.329], [7.114, 9.103, 24.369], [7.889, 10.484, 14.496], [3.332, 2.107, 22.983], [5.86, 9.101, 22.785], [9.695, 3.856, 23.261], [0.566, 0.356, 24.736], [2.347, 4.912, 20.338], [8.582, 9.105, 22.975], [1.827, 0.21, 20.512], [10.003, 9.228, 18.861], [4.444, 7.359, 23.273], [8.661, 4.881, 18.548], [8.262, 7.354, 24.792], [3.007, 3.856, 24.795], [9.911, 7.383, 21.161], [5.819, 3.858, 24.744], [4.751, 0.378, 21.258], [8.259, 3.856, 24.787], [1.857, 9.105, 24.369], [10.261, 3.85, 21.021], [0.565, 7.356, 24.736], [4.693, 3.581, 20.941], [9.889, 0.35, 21.139], [0.024, 1.878, 16.59], [9.701, 2.18, 18.801], [5.902, 1.917, 20.693], [0.608, 5.6, 22.779], [4.632, 1.751, 18.996], [1.858, 5.604, 24.367], [7.114, 5.606, 24.368], [7.094, 8.353, 19.375], [6.803, 0.169, 17.239], [1.756, 7.202, 13.995], [9.695, 0.357, 23.263], [3.33, 9.109, 22.983], [3.006, 0.357, 24.798], [3.331, 5.608, 22.981], [0.605, 2.104, 22.781], [8.261, 0.355, 24.79], [4.446, 0.357, 23.274], [7.091, 0.355, 20.045], [0.629, 5.742, 20.736], [5.803, 9.142, 20.653], [0.552, 9.051, 20.596], [4.446, 3.859, 23.272], [0.338, 6.084, 18.696], [5.554, 1.612, 17.08], [2.086, 2.386, 19.335], [0.607, 9.101, 22.781], [8.578, 2.105, 22.975], [1.859, 2.106, 24.367], [3.004, 7.356, 24.796], [3.544, 3.773, 19.351], [3.987, 9.159, 15.937], [4.216, 7.954, 17.03], [8.824, 2.43, 15.409], [8.511, 5.579, 16.092], [9.962, 5.448, 17.428], [4.136, 3.429, 17.154], [4.017, 5.079, 16.617], [8.533, 5.839, 14.449], [10.177, 5.456, 14.044], [5.131, 8.971, 14.509], [8.53, 8.426, 16.79], [8.74, 9.055, 15.256], [8.291, 3.253, 19.048], [4.076, 0.221, 16.845], [1.906, 7.484, 20.626], [1.18, 6.095, 14.931], [7.018, 2.782, 18.058], [9.54, 0.166, 16.72], [7.628, 1.698, 14.493], [2.579, 5.194, 15.544], [7.333, 4.935, 13.517], [1.41, 0.633, 17.441], [10.348, 9.07, 14.977], [5.365, 5.477, 15.899], [6.135, 2.099, 15.178], [2.015, 8.89, 18.518], [0.422, 6.855, 16.346], [8.276, 7.531, 14.297]]}, "structure_after_r2SCAN": {"cell_angstrom": [10.5, 10.5, 30.0], "elements": "O O Si O O O O O O O Si O O O Si Si O O Si Si O O Si Si O O Si O Si Si O Si Si Si Si Si O Si Si O Si O Si O O O O O Si O O O O O O Si O O O O O O O Si O O Si O O O O O O Hf Hf Hf O O O Hf O O O O O Hf O O O Hf Hf Hf O O O Hf O O O O O Hf O O O O O O O Hf O O O O Hf O Hf O O Hf Hf O O O Hf O O O O O Hf O Hf Hf Hf Hf O Hf O O O Hf O Hf V O O O V O V V O O O V V O O V O O V O O O O O O O O O", "tags": "1010001011010010111101101000001110001111111110101111000010000010000101112211222121112211111212222121121221212212111112122111222222211112111222211111111111111111111111111111", "positions_angstrom": [[8.374, 8.514, 10.083], [10.096, 2.97, 6.126], [0.828, 9.872, 11.398], [10.276, 7.886, 8.249], [8.275, 9.634, 7.606], [0.673, 5.413, 7.368], [6.942, 2.821, 10.312], [6.567, 9.819, 5.461], [1.049, 6.438, 9.799], [1.332, 0.638, 12.294], [7.968, 6.648, 6.475], [5.69, 6.531, 13.257], [10.433, 0.871, 7.67], [6.603, 4.826, 8.467], [5.698, 8.13, 13.004], [10.237, 1.318, 6.116], [4.924, 3.908, 13.126], [1.214, 1.43, 14.852], [7.964, 1.896, 11.174], [1.889, 5.297, 10.541], [8.426, 7.992, 5.619], [3.862, 2.456, 11.138], [6.025, 5.059, 12.735], [3.906, 7.888, 8.025], [2.953, 6.254, 11.345], [9.047, 0.356, 5.491], [1.273, 0.52, 8.501], [5.052, 3.951, 6.645], [8.095, 9.594, 5.993], [8.754, 8.41, 8.558], [6.058, 5.136, 11.108], [3.256, 7.88, 11.107], [3.167, 2.74, 9.714], [2.573, 0.771, 5.962], [4.541, 2.48, 7.096], [5.128, 10.182, 6.126], [1.898, 8.667, 11.526], [1.978, 1.562, 13.468], [8.242, 9.389, 11.413], [7.092, 8.693, 12.338], [7.004, 4.439, 9.995], [4.44, 8.416, 12.051], [3.8, 2.828, 12.707], [2.795, 4.316, 9.636], [2.197, 3.182, 13.009], [2.347, 10.496, 7.397], [7.835, 2.078, 12.794], [4.578, 6.407, 7.876], [9.774, 3.84, 10.16], [0.62, 4.325, 10.934], [8.53, 4.868, 10.417], [9.462, 2.369, 10.781], [7.896, 7.128, 8.044], [5.435, 1.147, 6.808], [3.135, 2.264, 6.3], [9.962, 4.317, 7.088], [7.707, 0.336, 10.921], [4.354, 2.448, 8.703], [2.32, 7.533, 7.786], [6.473, 6.124, 6.118], [8.878, 5.3, 6.365], [1.109, 0.936, 5.281], [3.85, 8.27, 9.615], [0.96, 6.769, 8.261], [9.624, 3.639, 8.535], [4.681, 8.892, 7.011], [5.628, 5.337, 7.268], [1.898, 1.847, 9.25], [3.78, 10.468, 5.202], [9.804, 9.517, 11.926], [3.649, 1.401, 13.529], [0.804, 10.133, 9.776], [6.242, 5.097, 22.6], [7.497, 1.595, 24.181], [3.25, -0.087, 18.706], [0.844, 1.44, 20.464], [8.965, 5.099, 22.786], [6.243, 1.595, 22.599], [6.205, -0.154, 24.556], [0.898, 8.786, 16.908], [6.203, 6.852, 24.556], [7.967, 2.721, 20.48], [4.159, 5.222, 18.178], [4.997, 6.988, 20.767], [0.95, 3.347, 24.548], [10.082, 6.847, 23.074], [4.656, 8.906, 19.11], [2.617, 8.698, 15.567], [0.449, 3.642, 16.784], [8.355, 9.355, 18.362], [3.786, 7.067, 19.158], [7.499, 8.594, 24.181], [8.188, 10.203, 14.344], [3.718, 1.598, 22.795], [6.246, 8.592, 22.598], [10.08, 3.347, 23.073], [0.951, -0.154, 24.548], [2.666, 4.396, 20.163], [8.967, 8.596, 22.787], [2.164, -0.292, 20.371], [10.303, 8.714, 18.683], [4.829, 6.85, 23.086], [8.958, 4.464, 18.432], [8.647, 6.845, 24.604], [3.392, 3.347, 24.608], [10.265, 6.882, 20.967], [6.204, 3.349, 24.556], [5.109, -0.106, 21.069], [8.644, 3.347, 24.6], [2.242, 8.596, 24.181], [10.578, 3.348, 20.83], [0.95, 6.847, 24.548], [5.046, 3.099, 20.766], [10.232, -0.154, 20.935], [0.255, 1.445, 16.572], [9.996, 1.731, 18.665], [6.247, 1.438, 20.528], [0.993, 5.091, 22.592], [4.94, 1.276, 18.853], [2.243, 5.095, 24.18], [7.499, 5.097, 24.181], [7.411, 7.891, 19.159], [7.082, -0.28, 17.086], [2.023, 6.759, 13.852], [10.08, -0.152, 23.075], [3.715, 8.6, 22.795], [3.391, -0.152, 24.61], [3.716, 5.099, 22.794], [0.99, 1.595, 22.593], [8.646, -0.154, 24.603], [4.831, -0.152, 23.087], [7.448, -0.101, 19.875], [0.957, 5.232, 20.556], [6.138, 8.656, 20.472], [0.896, 8.535, 20.406], [4.832, 3.35, 23.084], [0.69, 5.656, 18.498], [5.853, 1.164, 16.967], [2.414, 1.896, 19.173], [0.992, 8.592, 22.593], [8.963, 1.596, 22.787], [2.244, 1.597, 24.18], [3.39, 6.847, 24.609], [3.885, 3.294, 19.19], [4.252, 8.762, 15.852], [4.534, 7.514, 16.883], [9.046, 2.077, 15.406], [8.77, 5.284, 15.957], [10.222, 5.046, 17.289], [4.435, 2.969, 17.005], [4.314, 4.625, 16.478], [8.789, 5.538, 14.308], [10.403, 5.05, 13.898], [5.393, 8.795, 14.456], [8.808, 8.0, 16.578], [9.037, 8.748, 15.108], [8.608, 2.836, 18.962], [4.324, -0.182, 16.732], [2.251, 6.971, 20.438], [1.445, 5.642, 14.777], [7.315, 2.332, 18.003], [9.785, -0.285, 16.586], [7.883, 1.404, 14.411], [2.855, 4.772, 15.451], [7.502, 4.723, 13.399], [1.658, 0.168, 17.329], [10.645, 8.722, 14.818], [5.661, 5.028, 15.759], [6.365, 1.718, 15.075], [2.315, 8.416, 18.357], [0.706, 6.448, 16.158], [8.587, 7.225, 14.107]]}, "run_times": ["melt and quench of 2 cells with the learned potential PET-MAD, 64 runs (172 atoms): 2,081 to 5,936 s each on 4 vCPUs (AMD EPYC, Intel Xeon).", "r²SCAN relaxation, 128 runs (172 atoms): 104 to 733 s each on 16 vCPUs (AMD EPYC, Intel Xeon).", "HSE06 single point, 4 runs (172 atoms): 557 to 805 s each on 16 vCPUs (AMD EPYC)."]}